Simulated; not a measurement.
{"formula": "Ba2InSi", "space_group": "Amm2", "property": "Bader charges", "method": {"name": "r²SCAN, with Bader's analysis of the density", "program": "our DFT code", "known_error": "In our tests on over 100 crystals, our DFT code's and VASP's mean charges of an element differed by 0.01 e in the median, and by about 0.3 e at most, in perchlorates, where our DFT code's match a calculation with all the electrons."}, "notes": ["Sites are numbered by element in the order of the structure's list, and are given only where an element's atoms differ by 0.05 e or more.", "A Bader charge is not an oxidation state: in a salt it's usually smaller, and in an alloy it also counts how the atoms share the space.", "Our own script averages the atoms' charges, and gives any maximum of the density on a bond between two like atoms of a non-metal or metalloid to those atoms.", "Electrons between the atoms, as in an electride, count as an atom's unless the density has a maximum there."], "values": {"mean_charges_e": {"Ba": 1.15, "In": -1.0, "Si": -1.29}, "charges_of_unlike_sites_e": {"Ba1": 1.14, "Ba2": 1.18, "Ba3": 1.14, "Ba4": 1.12}, "mean_basin_volumes_Å3": {"Ba": 33.3, "In": 43.2, "Si": 37.9}}, "structure": {"cell": {"a": 7.649, "b": 5.102, "c": 15.13}, "sites": [["Ba", "2a", 0, 0, 0], ["Ba", "2a", 0, 0, 0.2624], ["Ba", "2b", 0.5, 0, 0.1151], ["Ba", "2b", 0.5, 0, 0.8226], ["In", "4c", 0.3116, 0, 0.4659], ["Si", "4c", 0.162, 0, 0.634]], "relaxed_in": "r²SCAN", "starting_structure": "a calculated one from the Alexandria database"}, "ground_state": {"method": "r²SCAN", "program": "our DFT code", "energy_above_hull_meV_per_atom": 59, "magnetic_order": "none"}, "run_times": {"this_property": ["Our DFT code, r²SCAN single point with Bader charges (8 atoms, 320 k-points): 52 s on 4 vCPUs (Intel Xeon)."]}}